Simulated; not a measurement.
{"material": "amorphous SiO₂/largely crystalline HfO₂ with an oxide layer of 50% Sr and 50% Ta", "family": "dipole layers between amorphous silica and largely crystalline hafnia", "design": {"dopant": "Ta", "codopant": "Sr", "share": 50}, "added_cations_1e14_per_cm2": {"Sr": 3.63, "Ta": 3.63}, "method": "Learned potentials made this structure. NEP89 quenched the two films, and PET-MAD relaxed them, and then, with every mass set to 25 u, melted the middle of the stack at 5000 K, held it at 3200 K for 4.5 ps, cooled it to 1400 K in 9 ps and then to 100 K, and relaxed it. r²SCAN at 500 eV (PAW, Γ point, dipole correction) then relaxed it for up to 12 steps, towards 0.12 eV/Å. Atoms tagged 0 stayed where the potentials put them, and those tagged 2 moved as one body. The undoped stacks' and crystalline oxides' values were calculated beforehand in the DFT code, with the same PAW files. A threshold shift is the vacuum step of a blank, which is the same stack with a layer of HfO₂, less this stack's.", "check_against_measurements": "This method missed its check: for six elements, differences between mean shifts were 0.32 V off, where 0.25 was allowed and predicting no change gives 0.44. That supports a large change's direction, and not its size. The other quantities are unchecked. Measured with Sr alone, in other stacks: the most negative of five caps of unknown dose (Kirsch et al., Applied Physics Letters, 2008), whose shifts were 0.25 to 0.6 V in size (Sivasubramani et al., VLSI Symposium 2007).", "limits": "There is no silicon channel, gate metal or fixed charge, and the layer was put at the interface by hand. The potentials have no explicit long-range electrostatics. PET-MAD's energies favour large dipoles more than r²SCAN's do, so it probably exaggerates differences between layers. The slab's free faces can set its gap. The melt's height is fixed by an assumed volume for each oxide, which the added thickness mostly repeats.", "note": "This is one small glass. Its step scatters from glass to glass by 0.6 to 1.2 V, depending on the layer, so only the mean of many is a prediction. A state's shares are as the DFT code divides it among the atoms, and another division would give other shares.", "zero_of_the_shifts": "The blank only adds HfO₂ to HfO₂, which should shift nothing, yet its vacuum step lies 0.26 ± 0.05 V from that of the stack with no layer, for an unknown cause. So the zero of these shifts is unsure by about that much, and those from the blank were mostly more negative than the measured ones.", "threshold_shift_of_all_cells_V": {"mean": -0.627, "standard_error": 0.074, "cells": 128, "mean_from_the_stack_with_no_layer": -0.362}, "r2SCAN": {"vacuum_step_hafnia_less_silica_eV": -0.418, "slab_gap_eV": 3.698, "highest_filled_state_shares": {"O": 0.96, "Si": 0.0, "Hf": 0.04, "Sr": 0.0, "Ta": 0.0}, "lowest_empty_state_shares": {"O": 0.39, "Si": 0.01, "Hf": 0.04, "Sr": 0.01, "Ta": 0.56}, "threshold_shift_V": -1.127, "largest_force_left_eV_per_angstrom": 0.543, "dopants": {"Sr": {"effective_coordination_number": 5.01, "oxygen_bond_angstrom": 2.568, "share_of_its_oxygens_on_Si": 0.52, "share_of_its_oxygens_on_Hf": 0.43}, "Ta": {"effective_coordination_number": 5.2, "oxygen_bond_angstrom": 1.953, "share_of_its_oxygens_on_Si": 0.42, "share_of_its_oxygens_on_Hf": 0.42}}, "Si_O_Si_bridges": 42, "oxygens_on_one_Si": 12, "O_O_bonds": 0}, "structure_from_the_learned_potentials": {"cell_angstrom": [10.5, 10.5, 29.0], "elements": "O Si Si Si O O O Si O O O O O O O Si O O Si Si O O Si O O Si O O Si O Si O Si O Si O O O Si O O O O O Si Si O O O Si O O O O Si O O Si O O O O O Si O Si O Si Si Si O O O O O Hf O Hf O O Hf Hf Hf Hf Hf O O O Hf O O O O Hf O Hf O O O O O O O O O O O O O Hf O Hf Hf O Hf Hf O O O O Hf Hf O O O Hf O O Hf O Hf Hf Hf O O O Hf O O O O Hf O O O Sr O Sr Sr Sr O O O O O O O O Ta Ta Ta O Ta O O O", "tags": "1110101001101010110001001000111010000111111011110110101010000101001110101111211111112121212222212212122212221221222111112111222111222211221221211111111111111111111111", "positions_angstrom": [[1.19, 7.117, 16.315], [6.471, 9.741, 10.238], [1.282, 5.722, 15.51], [6.634, 8.382, 7.287], [6.18, 2.166, 12.518], [3.826, 2.789, 8.602], [7.814, 10.055, 11.087], [9.465, 2.589, 8.055], [0.504, 2.255, 7.591], [4.663, 7.063, 13.074], [0.948, 7.605, 10.42], [0.215, 10.23, 7.548], [9.437, 8.801, 12.625], [9.564, 5.928, 5.868], [5.599, 0.627, 10.356], [0.152, 10.073, 5.913], [0.404, 3.107, 11.596], [7.128, 4.063, 11.052], [8.408, 1.641, 5.618], [4.251, 2.934, 7.062], [5.741, 6.997, 7.289], [9.882, 6.235, 13.019], [5.97, 5.375, 7.21], [7.142, 5.053, 6.146], [6.049, 6.432, 10.754], [5.689, 0.572, 5.88], [8.088, 7.968, 6.744], [10.138, 7.206, 8.178], [10.444, 1.792, 10.738], [2.033, 8.277, 12.732], [6.084, 4.928, 10.21], [8.391, 1.663, 7.253], [3.562, 3.295, 10.078], [6.766, 9.087, 8.729], [2.854, 0.858, 5.926], [1.548, 0.157, 5.254], [4.211, 0.313, 5.21], [1.137, 0.976, 9.825], [10.167, 6.831, 9.761], [3.441, 7.273, 10.806], [4.562, 4.466, 10.48], [8.287, 0.296, 13.831], [2.08, 3.871, 9.925], [4.683, 4.481, 6.763], [8.914, 7.306, 12.322], [1.99, 7.136, 11.63], [6.79, 4.954, 18.014], [9.353, 2.236, 9.634], [3.076, 2.492, 6.001], [6.86, 3.648, 12.616], [10.402, 5.234, 9.99], [6.43, 4.784, 8.646], [8.85, 7.183, 10.669], [9.149, 4.119, 7.658], [4.93, 7.322, 11.49], [2.651, 0.53, 7.536], [1.748, 5.536, 11.89], [9.586, 7.378, 6.644], [9.504, 0.503, 5.22], [8.792, 3.213, 5.219], [6.974, 1.133, 5.029], [3.724, 2.127, 11.184], [6.045, 9.573, 6.374], [5.024, 1.267, 11.825], [5.433, 1.809, 6.917], [8.686, 4.574, 6.164], [9.981, 0.772, 11.884], [8.764, 10.253, 12.416], [0.987, 4.492, 10.921], [1.196, 0.878, 8.17], [8.157, 2.156, 16.54], [10.424, 8.464, 5.747], [8.423, 5.092, 20.021], [8.405, 10.315, 20.081], [1.808, 1.944, 16.398], [8.461, 6.494, 18.525], [10.208, 1.202, 22.155], [3.377, 3.752, 19.832], [4.962, 7.79, 20.222], [6.941, 10.376, 17.977], [4.85, 0.506, 17.686], [10.279, 3.957, 19.779], [10.17, 9.21, 19.828], [6.687, 9.118, 19.739], [6.708, 4.981, 23.544], [3.303, 2.219, 18.387], [4.959, 8.933, 23.908], [8.504, 2.558, 20.306], [4.959, 7.565, 22.438], [8.28, 3.813, 13.364], [3.204, 3.731, 21.958], [6.708, 6.449, 22.149], [10.211, 3.73, 21.961], [10.207, 4.98, 23.547], [3.206, 1.202, 22.153], [8.508, 1.271, 18.64], [4.955, 3.684, 23.909], [1.46, 8.93, 23.91], [6.659, 7.623, 18.231], [10.207, 6.45, 22.154], [4.941, 6.362, 15.87], [1.46, 3.683, 23.921], [1.457, 0.872, 23.97], [8.458, 0.876, 23.969], [2.491, 6.008, 14.429], [8.454, 6.128, 23.968], [6.715, 3.728, 21.961], [4.959, 0.874, 23.962], [5.037, 5.182, 20.059], [4.958, 2.315, 22.437], [6.715, 8.978, 21.955], [1.415, 1.192, 18.562], [1.457, 7.564, 22.435], [1.457, 6.126, 23.968], [8.458, 7.567, 22.436], [1.235, 6.594, 18.373], [4.918, 10.21, 19.591], [1.4, 7.766, 20.175], [4.924, 9.791, 16.195], [1.659, 5.013, 19.643], [10.208, 10.227, 23.541], [3.163, 9.03, 19.724], [10.059, 7.818, 18.363], [4.99, 2.655, 20.42], [3.21, 6.45, 22.153], [6.71, 10.23, 23.54], [10.21, 8.979, 21.954], [10.165, 0.05, 18.21], [6.689, 3.9, 19.953], [8.379, 7.77, 20.235], [1.457, 2.317, 22.444], [8.46, 2.319, 22.442], [3.207, 10.226, 23.54], [8.463, 3.684, 23.919], [2.902, 10.195, 18.0], [6.702, 2.44, 18.551], [3.207, 4.979, 23.545], [6.711, 1.201, 22.15], [10.099, 5.309, 18.198], [4.96, 6.127, 23.971], [8.461, 8.933, 23.911], [4.979, 6.384, 18.452], [3.207, 8.978, 21.953], [1.84, 4.696, 16.659], [4.31, 0.194, 12.737], [9.678, 2.257, 14.618], [3.999, 4.553, 17.919], [2.83, 9.924, 11.098], [3.073, 8.628, 15.042], [7.178, 9.067, 15.767], [7.63, 6.964, 13.324], [10.384, 4.959, 15.069], [8.486, 6.82, 16.025], [7.282, 4.536, 15.47], [1.516, 2.539, 20.256], [3.223, 7.398, 18.319], [10.233, 2.522, 18.398], [5.477, 8.785, 11.099], [3.127, 3.261, 16.606], [6.73, 3.331, 16.786], [8.619, 5.697, 14.562], [1.453, 10.292, 20.063], [4.41, 5.545, 14.34], [5.73, 4.62, 13.275], [5.108, 2.335, 16.477], [3.754, 3.813, 14.906]]}, "structure_after_r2SCAN": {"cell_angstrom": [10.5, 10.5, 29.0], "elements": "O Si Si Si O O O Si O O O O O O O Si O O Si Si O O Si O O Si O O Si O Si O Si O Si O O O Si O O O O O Si Si O O O Si O O O O Si O O Si O O O O O Si O Si O Si Si Si O O O O O Hf O Hf O O Hf Hf Hf Hf Hf O O O Hf O O O O Hf O Hf O O O O O O O O O O O O O Hf O Hf Hf O Hf Hf O O O O Hf Hf O O O Hf O O Hf O Hf Hf Hf O O O Hf O O O O Hf O O O Sr O Sr Sr Sr O O O O O O O O Ta Ta Ta O Ta O O O", "tags": "1110101001101010110001001000111010000111111011110110101010000101001110101111211111112121212222212212122212221221222111112111222111222211221221211111111111111111111111", "positions_angstrom": [[1.199, 6.328, 16.004], [6.597, 9.65, 10.269], [1.385, 5.033, 15.084], [6.634, 8.382, 7.287], [6.148, 1.897, 12.486], [3.826, 2.789, 8.602], [8.029, 10.104, 10.892], [9.465, 2.589, 8.055], [0.504, 2.255, 7.591], [4.817, 6.814, 13.117], [1.05, 7.587, 10.412], [0.215, 10.23, 7.548], [9.534, 8.696, 12.556], [9.564, 5.928, 5.868], [5.609, 0.428, 10.347], [0.152, 10.073, 5.913], [0.424, 3.093, 11.596], [6.93, 3.707, 10.807], [8.408, 1.641, 5.618], [4.251, 2.934, 7.062], [5.741, 6.997, 7.289], [10.014, 6.023, 12.768], [5.97, 5.375, 7.21], [7.142, 5.053, 6.146], [6.071, 6.287, 10.794], [5.689, 0.572, 5.88], [8.088, 7.968, 6.744], [10.138, 7.206, 8.178], [10.462, 1.805, 10.719], [1.988, 7.98, 12.876], [5.985, 4.822, 10.181], [8.391, 1.663, 7.253], [3.517, 3.216, 10.08], [6.766, 9.087, 8.729], [2.854, 0.858, 5.926], [1.548, 0.157, 5.254], [4.211, 0.313, 5.21], [1.134, 0.985, 9.805], [10.254, 6.824, 9.735], [3.613, 7.451, 10.903], [4.435, 4.463, 10.486], [8.333, 0.186, 13.663], [2.011, 3.695, 9.857], [4.683, 4.481, 6.763], [9.028, 7.185, 12.236], [2.145, 7.078, 11.579], [6.773, 3.969, 17.515], [9.351, 2.238, 9.641], [3.076, 2.492, 6.001], [6.95, 3.296, 12.372], [10.47, 5.226, 9.932], [6.43, 4.784, 8.646], [8.914, 7.167, 10.595], [9.149, 4.119, 7.658], [5.1, 7.306, 11.588], [2.651, 0.53, 7.536], [1.96, 5.466, 11.677], [9.586, 7.378, 6.644], [9.504, 0.503, 5.22], [8.792, 3.213, 5.219], [6.974, 1.133, 5.029], [3.731, 2.035, 11.158], [6.045, 9.573, 6.374], [4.96, 1.053, 11.744], [5.433, 1.809, 6.917], [8.686, 4.574, 6.164], [10.174, 0.661, 11.839], [8.869, 10.165, 12.288], [1.018, 4.448, 10.865], [1.196, 0.878, 8.17], [8.184, 1.09, 16.22], [10.424, 8.464, 5.747], [8.439, 4.109, 19.486], [8.46, 9.35, 19.642], [1.931, 1.151, 15.637], [8.498, 5.56, 18.013], [10.244, 0.216, 21.657], [3.401, 2.814, 19.336], [4.979, 6.836, 19.748], [6.998, 9.433, 17.588], [4.958, -0.241, 17.356], [10.29, 3.0, 19.274], [10.2, 8.26, 19.376], [6.738, 8.156, 19.291], [6.744, 3.995, 23.045], [3.296, 1.341, 17.804], [4.995, 7.947, 23.41], [8.542, 1.594, 19.78], [4.995, 6.579, 21.939], [8.477, 3.502, 12.82], [3.239, 2.744, 21.459], [6.743, 5.462, 21.651], [10.247, 2.744, 21.462], [10.243, 3.993, 23.048], [3.241, 0.215, 21.654], [8.546, 0.292, 18.18], [4.991, 2.697, 23.41], [1.496, 7.943, 23.411], [6.694, 6.673, 17.822], [10.242, 5.463, 21.655], [5.03, 5.674, 15.762], [1.496, 2.696, 23.422], [1.493, -0.114, 23.472], [8.493, -0.11, 23.471], [2.632, 5.469, 14.13], [8.49, 5.141, 23.469], [6.75, 2.742, 21.462], [4.994, -0.112, 23.464], [5.062, 4.203, 19.583], [4.994, 1.328, 21.938], [6.751, 7.992, 21.456], [1.465, 0.243, 18.129], [1.493, 6.578, 21.937], [1.492, 5.14, 23.469], [8.494, 6.58, 21.937], [1.271, 5.657, 17.987], [4.953, 9.27, 19.16], [1.45, 6.818, 19.726], [5.02, 9.122, 15.826], [1.669, 4.047, 19.211], [10.244, 9.24, 23.042], [3.218, 8.108, 19.269], [10.096, 6.867, 17.942], [4.987, 1.66, 19.901], [3.245, 5.464, 21.655], [6.746, 9.243, 23.041], [10.246, 7.992, 21.455], [10.223, -0.887, 17.756], [6.693, 2.933, 19.456], [8.418, 6.809, 19.763], [1.493, 1.331, 21.946], [8.496, 1.332, 21.944], [3.243, 9.24, 23.041], [8.499, 2.698, 23.421], [2.95, 9.32, 17.528], [6.629, 1.446, 18.052], [3.242, 3.992, 23.046], [6.747, 0.214, 21.652], [10.154, 4.364, 17.707], [4.995, 5.14, 23.472], [8.497, 7.946, 23.412], [5.001, 5.483, 18.001], [3.243, 7.992, 21.454], [1.86, 3.833, 16.075], [4.218, 0.008, 12.655], [9.926, 1.888, 14.789], [3.936, 3.692, 17.455], [2.071, 10.115, 11.838], [2.949, 8.021, 15.248], [7.187, 8.363, 15.269], [7.783, 6.741, 13.212], [10.498, 4.384, 14.513], [8.474, 5.949, 15.746], [7.848, 3.481, 15.143], [1.554, 1.561, 19.758], [3.243, 6.529, 17.851], [10.312, 1.605, 17.835], [5.995, 8.63, 11.376], [3.233, 2.443, 16.019], [6.839, 2.394, 16.296], [8.73, 5.104, 14.107], [1.5, 9.348, 19.598], [4.546, 5.094, 14.126], [6.117, 4.427, 13.222], [5.148, 1.544, 15.925], [3.971, 3.278, 14.449]]}, "run_times": ["melt and quench of 2 cells with the learned potential PET-MAD, 64 runs (166 atoms): 3,141 to 6,192 s each on 4 vCPUs (AMD EPYC).", "r²SCAN relaxation, 128 runs (166 atoms): 117 to 1,399 s each on 16 vCPUs (AMD EPYC, Intel Xeon).", "HSE06 single point, 4 runs (166 atoms): 472 to 750 s each on 16 vCPUs (AMD EPYC, Intel Xeon)."]}